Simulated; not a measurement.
{"series": "Fluorite oxides with 6 Cr on cation sites and 3 anion vacancies, in a cell of 32 formula units, stress-free", "what_changes": "the host", "about": "These values are gathered from the members' own records, and the series may have further members that aren't given here. A pair of members is compared in the methods that have both. The methods disagree on it if two put it in opposite orders, each by more than any stated margin, and it's otherwise too close to tell if one is within that margin. Signs are counted likewise. A percentage is null where the mean size is within the margin. Agreement between methods doesn't show that they're right.", "quantities": [{"quantity": "the monoclinic (P2₁/c) phase's energy over the polar phase's, in meV per formula unit", "methods_and_checks": ["DFT, from structures that the learned potential PET-MAD proposed. Each semilocal functional has its own relaxations, and any other method is a single point on those of r²SCAN+rVV10. The nearest checks against measurements follow, for r²SCAN+rVV10. The tetragonal phase's energy over the monoclinic's at 0 K, against the heats of that change in hot HfO2 and ZrO2: 28% too high on 2 values (mark 30%); the change is 98% off. This missed our marks. Whether the dopants with which one lab found a high remanent polarisation (Y, La, Sr, Ba, Nd, Sm and Er) favour polar over monoclinic HfO2, at 6.25%, more than those with a low one (Al, Ga, In, Mg, Co and Ni): 42 of 42 pairs go the right way. This met our marks. The order within either group wasn't tested. Which way HfO2's phases move with more Y, Sr, Ba, Mg or Ce, against experiment: 5 of 6 go the right way. This met our marks. The wrong one is Mg's."], "members": [{"member": "Hf0.5Zr0.5O2", "r²SCAN": -35.9, "PBEsol": -36.8, "LDA": -28.1, "HSE06": -48.3}, {"member": "HfO2", "r²SCAN": -54.6, "PBEsol": -51.8, "LDA": -42.0, "HSE06": -65.0}, {"member": "ZrO2", "note": "The polar phase isn't kept in LDA. Its own record lists a doubt. The cell that is listed as the polar phase is strongly distorted, and lies 28% of the way to the tetragonal phase.", "r²SCAN": -27.6, "PBEsol": -31.4, "HSE06": -41.6}]}, {"quantity": "the tetragonal (P4₂/nmc) phase's energy over the polar phase's, in meV per formula unit", "methods_and_checks": ["DFT, from structures that the learned potential PET-MAD proposed. Each semilocal functional has its own relaxations, and any other method is a single point on those of r²SCAN+rVV10. The nearest checks against measurements follow, for r²SCAN+rVV10. The tetragonal phase's energy over the monoclinic's at 0 K, against the heats of that change in hot HfO2 and ZrO2: 28% too high on 2 values (mark 30%); the change is 98% off. This missed our marks. Whether the dopants with which one lab found a high remanent polarisation (Y, La, Sr, Ba, Nd, Sm and Er) favour polar over monoclinic HfO2, at 6.25%, more than those with a low one (Al, Ga, In, Mg, Co and Ni): 42 of 42 pairs go the right way. This met our marks. The order within either group wasn't tested. Which way HfO2's phases move with more Y, Sr, Ba, Mg or Ce, against experiment: 5 of 6 go the right way. This met our marks. The wrong one is Mg's."], "members": [{"member": "Hf0.5Zr0.5O2", "note": "Its own record lists a doubt. The cell that is listed as tetragonal is so only on average. It has distorted with the cell's own period, and only 37% of the Hf and Zr that could have eight bonds keep them. An undistorted tetragonal phase would lie higher. In the tetragonal phase the DFT code warned of lower_energy_magnetic_state.", "r²SCAN": 3.1, "PBEsol": 1.5, "LDA": -2.8, "HSE06": -0.9}, {"member": "HfO2", "note": "Its own record lists a doubt. The cell that is listed as tetragonal is so only on average. It has distorted with the cell's own period, and only 55% of the Hf and Zr that could have eight bonds keep them. An undistorted tetragonal phase would lie higher.", "r²SCAN": -6.6, "PBEsol": -9.7, "LDA": -19.2, "HSE06": -8.0}, {"member": "ZrO2", "note": "The polar phase isn't kept in LDA. Its own record lists a doubt. The cell that is listed as the polar phase is strongly distorted, and lies 28% of the way to the tetragonal phase. The cell that is listed as tetragonal is so only on average. It has distorted with the cell's own period, and only 55% of the Hf and Zr that could have eight bonds keep them. An undistorted tetragonal phase would lie higher.", "r²SCAN": -35.0, "PBEsol": -37.8, "HSE06": -33.0}]}, {"quantity": "the polar phase's gap, in eV", "methods_and_checks": ["DFT, from structures that the learned potential PET-MAD proposed. Each semilocal functional has its own relaxations, and any other method is a single point on those of r²SCAN+rVV10. The gap counts a defect's level. The nearest checks against measurements follow. The HSE06 gap, against a film of Hf0.5Zr0.5O2: 6% too high on 1 value (mark 10%). This met our marks."], "members": [{"member": "Hf0.5Zr0.5O2", "r²SCAN+rVV10": 2.01, "r²SCAN": 1.99, "PBEsol": 0.88, "LDA": 0.68, "HSE06": 3.89}, {"member": "HfO2", "r²SCAN+rVV10": 2.02, "r²SCAN": 2.06, "PBEsol": 0.88, "LDA": 0.68, "HSE06": 3.91}, {"member": "ZrO2", "note": "The polar phase isn't kept in LDA. Its own record lists a doubt. The cell that is listed as the polar phase is strongly distorted, and lies 28% of the way to the tetragonal phase.", "r²SCAN+rVV10": 2.01, "r²SCAN": 2.04, "PBEsol": 0.91, "HSE06": 3.88}], "agreement": {"margin": 0.03, "all methods": {"on_each_member's_sign": {"agree": 3, "disagree": 0}, "on_each_pair's_order": {"agree": 0, "disagree": 0, "too_close_to_tell": 3}}, "r²SCAN against r²SCAN+rVV10": {"on_each_member's_sign": {"agree": 3, "disagree": 0}, "on_each_pair's_order": {"agree": 0, "disagree": 0, "too_close_to_tell": 3}, "mean_difference": 0.0167, "mean_absolute_difference_as_percent_of_the_mean_size": 1.5, "mean_absolute_difference_in_changes_between_members_as_percent_of_their_mean_size": null}, "PBEsol against r²SCAN+rVV10": {"on_each_member's_sign": {"agree": 3, "disagree": 0}, "on_each_pair's_order": {"agree": 0, "disagree": 0, "too_close_to_tell": 3}, "mean_difference": -1.12, "mean_absolute_difference_as_percent_of_the_mean_size": 55.8, "mean_absolute_difference_in_changes_between_members_as_percent_of_their_mean_size": null}, "HSE06 against r²SCAN+rVV10": {"on_each_member's_sign": {"agree": 3, "disagree": 0}, "on_each_pair's_order": {"agree": 0, "disagree": 0, "too_close_to_tell": 3}, "mean_difference": 1.88, "mean_absolute_difference_as_percent_of_the_mean_size": 93.4, "mean_absolute_difference_in_changes_between_members_as_percent_of_their_mean_size": null}, "LDA against r²SCAN+rVV10": {"on_each_member's_sign": {"agree": 2, "disagree": 0}, "on_each_pair's_order": {"agree": 0, "disagree": 0, "too_close_to_tell": 1}, "mean_difference": -1.33, "mean_absolute_difference_as_percent_of_the_mean_size": 66.3, "mean_absolute_difference_in_changes_between_members_as_percent_of_their_mean_size": null}}}, {"quantity": "the barrier to uniform reversal across the cation planes, in meV per formula unit", "methods_and_checks": ["DFT, from structures that the learned potential PET-MAD proposed. Each semilocal functional has its own relaxations, and any other method is a single point on those of r²SCAN+rVV10. A barrier is its top over the starting state, so it leaves out the larger climb from any lower structure on the way. Barriers have no measured values. The nearest checks against measurements follow, for r²SCAN+rVV10. The steepest slope of a uniform reversal's energy against its polarisation, on the route where it's least, against the coercive fields along c of (111) HfO2 films with Ce, Y or Zr: 7.7 times as large on 5 values (mark 50%). This missed our marks. Films switch by nuclei and moving walls."], "members": [{"member": "Hf0.5Zr0.5O2", "note": "Its own record lists a doubt. In images of the route across the cation planes, the DFT code warned of lower_energy_magnetic_state.", "r²SCAN+rVV10": 193.6, "r²SCAN": 198.8, "PBEsol": 192.0, "LDA": 185.4, "HSE06": 224.0}, {"member": "HfO2", "note": "No value, for a reason that its own record gives."}, {"member": "ZrO2", "note": "The polar phase isn't kept in LDA. Its own record lists a doubt. The cell that is listed as the polar phase is strongly distorted, and lies 28% of the way to the tetragonal phase. In images of the route across the cation planes, the DFT code warned of lower_energy_magnetic_state.", "r²SCAN": 186.8, "PBEsol": 172.5, "HSE06": 202.3}]}, {"quantity": "the barrier on the lowest free path found, in meV per formula unit", "methods_and_checks": ["DFT, from structures that the learned potential PET-MAD proposed. Each semilocal functional has its own relaxations, and any other method is a single point on those of r²SCAN+rVV10. A barrier is its top over the starting state, so it leaves out the larger climb from any lower structure on the way. On a free path the rows of atoms needn't reverse in step, so its barrier depends on the cell's size. The main method is r²SCAN+rVV10. The other methods have only the saddle that is highest in the main one. Barriers have no measured values. The nearest checks against measurements follow, for r²SCAN+rVV10. The steepest slope of a uniform reversal's energy against its polarisation, on the route where it's least, against the coercive fields along c of (111) HfO2 films with Ce, Y or Zr: 7.7 times as large on 5 values (mark 50%). This missed our marks. Films switch by nuclei and moving walls."], "members": [{"member": "Hf0.5Zr0.5O2", "note": "Not every route had a reversed state to search towards. Its own record lists a doubt. r²SCAN+rVV10 found no saddle near the free path's top, which was only relaxed across PET-MAD's path, and wasn't relaxed in other functionals. The free path's top lies at 0.17 eV a cell in PET-MAD and 2.68 in r²SCAN+rVV10, where an atom has moved 0.45 Å from the path. So the search is a poor guide here, and it wasn't tested that this saddle still joins the two states.", "HSE06": 87.5}, {"member": "HfO2", "note": "No value, for a reason that its own record gives."}, {"member": "ZrO2", "note": "The polar phase isn't kept in LDA. Not every route had a reversed state to search towards. Its own record lists a doubt. The cell that is listed as the polar phase is strongly distorted, and lies 28% of the way to the tetragonal phase. r²SCAN+rVV10 found no saddle near the free path's top, which was only relaxed across PET-MAD's path, and wasn't relaxed in other functionals. The free path's top lies at 0.49 eV a cell in PET-MAD and 2.97 in r²SCAN+rVV10, where an atom has moved 0.43 Å from the path. So the search is a poor guide here, and it wasn't tested that this saddle still joins the two states.", "HSE06": 95.7}]}, {"quantity": "the polarisation that reverses by the tetragonal structure, in μC/cm²", "methods_and_checks": ["DFT, from structures that the learned potential PET-MAD proposed. Each semilocal functional has its own relaxations, and any other method is a single point on those of r²SCAN+rVV10. The nearest checks against measurements follow, for r²SCAN+rVV10. The polarisation by the tetragonal route, against spontaneous ones inferred from Y-doped HfO2 films: 12% off on 3 values (mark 20%). This met our marks. That polarisation, against √3 times the remanent one of (111) HfO2 films with Ce, Y or Zr: 2.1 times as large on 5 values (mark 20%); the changes are 46% off; 2 of 2 go the right way. This missed our marks. A remanent value counts only the part of a film that is polar and switches."], "members": [{"member": "Hf0.5Zr0.5O2", "r²SCAN+rVV10": 38.4, "r²SCAN": 34.5, "PBEsol": 40.1, "LDA": 41.5}, {"member": "HfO2", "r²SCAN+rVV10": 39.7, "r²SCAN": 36.7, "LDA": 42.8}, {"member": "ZrO2", "note": "The polar phase isn't kept in LDA. Its own record lists a doubt. The cell that is listed as the polar phase is strongly distorted, and lies 28% of the way to the tetragonal phase. In PBEsol, the reversed state of the route by the tetragonal structure relaxed to a structure nearer to the tetragonal phase.", "r²SCAN": 35.4}]}, {"quantity": "the polarisation that reverses across the cation planes, in μC/cm²", "methods_and_checks": ["DFT, from structures that the learned potential PET-MAD proposed. Each semilocal functional has its own relaxations, and any other method is a single point on those of r²SCAN+rVV10. The nearest checks against measurements follow, for r²SCAN+rVV10. The polarisation by the tetragonal route, against spontaneous ones inferred from Y-doped HfO2 films: 12% off on 3 values (mark 20%). This met our marks. That polarisation, against √3 times the remanent one of (111) HfO2 films with Ce, Y or Zr: 2.1 times as large on 5 values (mark 20%); the changes are 46% off; 2 of 2 go the right way. This missed our marks. A remanent value counts only the part of a film that is polar and switches."], "members": [{"member": "Hf0.5Zr0.5O2", "note": "Its own record lists a doubt. In images of the route across the cation planes, the DFT code warned of lower_energy_magnetic_state.", "r²SCAN+rVV10": 80.7, "r²SCAN": 81.7, "PBEsol": 80.9}, {"member": "HfO2", "note": "Its own record lists a doubt. In images of the route across the cation planes, the DFT code warned of lower_energy_magnetic_state.", "r²SCAN+rVV10": 79.8}, {"member": "ZrO2", "note": "The polar phase isn't kept in LDA. Its own record lists a doubt. The cell that is listed as the polar phase is strongly distorted, and lies 28% of the way to the tetragonal phase. In images of the route across the cation planes, the DFT code warned of lower_energy_magnetic_state.", "r²SCAN": 81.5, "PBEsol": 80.5}]}]}